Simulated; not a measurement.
{"formula": "AlTaO4", "space_group": "Pbcn", "property": "point defect", "of": {"defect": "Mg on Al's site"}, "method": {"name": "DD-RSH-CAM supercell at one k-point, with the atoms held where r²SCAN left them after a search in PBEsol, and corrected for its size", "program": "VASP 6.6.1, with our DFT code for the band gap and the permittivities, and pydefect 0.10.1 for the correction", "known_error": "Four deep acceptors' levels were 0.4 to 1.2 eV deeper than measured."}, "notes": ["Charges from +1 to −1 were calculated, in a supercell of 96 atoms whose images lie 9.5 Å apart. There, at one mean-value k-point, away from Γ, VASP relaxed seven defect structures with PBEsol, and then, with r²SCAN, the best at each charge that the defect held. A relaxation stops, often at its first step in the second functional, once it is predicted to gain under 4 meV more in the first or 8 meV in the second, and that gain is counted. One that runs out of steps may have up to 50 meV left. The size correction (after Kumagai and Oba) uses a static permittivity of 17 to 46 by axis.", "This Mg has no valence electron left to give once the defect's charge is −1, so at +1 the further holes are on the host's atoms, some of which may have formed a new bond. Only the nearest neighbours are listed, so longer bonds may be left out.", "The remaining notes are on the crystal's structure and ground state.", "In a wide-gap oxide of Ti, V, Nb, Ta, Mo or W, the gap in r²SCAN is typically 0 to 15% below the measured edge of absorption, by our tests."], "caution": "Some of these results are doubtful; see the notes after them.", "values": {"host_band_gap_eV": 6.17, "stable_charges": null, "transition_levels": [{"charges": "+1/0", "above_valence_band_eV": null, "below_conduction_band_eV": null}, {"charges": "0/-1", "above_valence_band_eV": null, "below_conduction_band_eV": null}]}, "structure": {"cell": {"a": 4.473, "b": 11.286, "c": 4.759}, "sites": [["Al", "4c", 0, 0.0651, 0.25], ["Ta", "4c", 0, 0.3319, 0.25], ["O", "8d", 0.2261, 0.1873, 0.081], ["O", "8d", 0.2329, 0.0573, 0.5771]], "relaxed_in": "r²SCAN", "starting_structure": "a measured one from the Crystallography Open Database"}, "ground_state": {"method": "r²SCAN", "program": "our DFT code", "energy_above_hull_meV_per_atom": 0, "magnetic_order": "none"}, "notes_on_the_results": {"notes": ["VASP then ran DD-RSH-CAM on three of the defect's structures and on the perfect cell, with the atoms held. Those are the states that were stable in r²SCAN or might become so, and the hybrid hasn't tested any other charge. The valence-band top is the perfect cell's highest level, moved by r²SCAN's step from its k-point to the true top, and the gap of 6.2 eV is DD-RSH-CAM's by our DFT code. These values leave out spin–orbit coupling, which narrows the ground state's gap by 0.02 eV. DD-RSH-CAM's share of exact exchange falls from 100% at short range to 22% at long range, which is the inverse of the crystal's electronic permittivity, and is half way between at 0.3 Å. Where a band edge is made of d levels whose shell isn't full, DD-RSH-CAM's gap can be far too wide: by 1 to 3 eV in the monoxides from MnO to NiO (Liu et al., 2020, J. Phys.: Condens. Matter 32, 015502). In our tests it is 0.7 eV too wide in TiO₂, whose shell is empty, and in LiCoO₂, whose cobalt has no moment, it is 6.5 eV where HSE06 gives 4.2.", "The study in r²SCAN has these doubts. A hole traps itself beside it by 0.64 eV, and in the perfect crystal by 0.70 eV, so the defect hardly binds it, and the energy and levels at a charge of 0 aren't counted. The hybrid ran only on its structures, so a level beside a charge of 0 isn't settled here either.", "As the Fermi level rises through the gap, the defect's charge seems to go from +1 to 0, then −1. (+1/0) isn't settled, and came out 1.34 eV above the valence-band top and 4.83 eV below the conduction-band bottom. (0/−1) isn't settled, and came out 1.44 eV above the valence-band top and 4.73 eV below the conduction-band bottom.", "Counting from the valence-band top, the study from r²SCAN's energies, in HSE06's gap of 5.0 eV, has (+1/0) unsettled at 0.29 eV; (0/−1) at 0.64 eV. That puts (0/−1) 4.32 eV below HSE06's conduction-band bottom. That study's energy at a charge of 0 isn't plain r²SCAN's, whose self-interaction tends to spread a carrier. The trapped hole's energy is taken from its orbital, as calculated in the same structure without that carrier. Not all of that study's levels are settled.", "At a charge of −1, it has 6 O at 1.98 to 2.03 Å, where Al had 6 O at 1.88 to 1.92 Å. At a charge of 0, with one unpaired electron and 78% of the atoms' spin on one O, it has 6 O at 1.96 to 2.02 Å, where Al had 6 O at 1.88 to 1.92 Å. At a charge of +1, it has 6 O at 1.90 to 2.03 Å, where Al had 6 O at 1.88 to 1.92 Å.", "At a charge of +1, DD-RSH-CAM leaves a force of 1.4 eV/Å, net of any in the perfect cell, on an atom, so that state might gain up to some tenths of an eV by relaxing. With self-interaction taken out, the study in r²SCAN traps a hole 0.64 eV from the valence-band top, at a charge of 0. Methods can differ by half an eV or more on such a carrier, even on one structure."]}, "run_times": {"this_property": ["Our DFT code, r²SCAN DFPT permittivity and Born charges with their ground state (24 atoms, 40 k-points, further k-points of its own for the field's response): 11 s on 16 vCPUs (AMD EPYC).", "Our DFT code, RPA@r²SCAN dielectric matrix at one q-point with its ground state (24 atoms, 4 k-points, 1,002 empty bands, 150 eV screening cutoff): 25 s on 16 vCPUs (AMD EPYC).", "Our DFT code, DD-RSH-CAM single point (24 atoms, 30 k-points): 66 s on 16 vCPUs (AMD EPYC).", "Our DFT code, DD-RSH-CAM's screened stand-in single point with band energies (24 atoms, 30 k-points, bands at 3 k-points): 82 s on 16 vCPUs (AMD EPYC).", "Our DFT code, r²SCAN single point (24 atoms, 40 k-points): 12 s on 4 vCPUs (Intel Xeon Platinum 8259CL).", "Our DFT code, HSE06 single point with band energies (24 atoms, 30 k-points, bands at 3 k-points): 61 s on 16 vCPUs (AMD EPYC).", "Our DFT code, r²SCAN single point with band energies (24 atoms, 108 k-points, bands at 4 k-points): 14 s on 4 vCPUs (AMD EPYC).", "Our DFT code, r²SCAN DFPT Γ-point phonons, permittivity and Born charges with their ground state (24 atoms, 40 k-points, further k-points of its own for the field's response): 39 s on 16 vCPUs (AMD EPYC).", "pydefect, finite-size charge corrections, 15 runs: 2 to 4 s each on 4 vCPUs, summing to 42 s.", "Its runs, timed or not, include those on the perfect crystal, and the semilocal search for the defect's structures."]}}